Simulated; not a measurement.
{"formula": "ScPtSb", "space_group": "F-43m", "property": "surface energy and band edges", "of": {"face": "(3 1 1)", "terminations": ["half a plane of Sc, with Pt at 0.48 Å beneath it as cut", "half a plane of Sc, with Sb at 0.96 Å beneath it as cut"]}, "method": {"name": "r²SCAN on a slab, with HSE06 for the band edges that are marked so", "program": "dft", "known_error": "In our tests on ten faces, ionisation energies were on average 0.4 eV off in HSE06 and 0.8 in r²SCAN, and up to 1.1 and 1.7 too low (MgO), and seven faces' affinities 0.3 and 0.4 eV off on average, and up to 0.9 and 1.2; the surface energy is untested."}, "notes": ["The band edges are the crystal's own, and leave out the face's states in the gap, which either side may hold.", "The cut leaves half of one plane on each side, and a face that ends in a whole plane can have very different values.", "The cut breaks 14.9 Sc–Sb (3.18 Å), 9.0 Pt–Sb (2.75 Å) and 9.0 Sc–Pt (2.75 Å) bonds per nm², for the two new faces together.", "The slab's two sides differ, so its energy and stress are their means, and any pair of numbers is in the order of the terminations.", "The slab is bare and stoichiometric. A learned potential (PET-OMat) chose its cut and starting positions, from which r²SCAN relaxed it, with its middle held. A reconstruction may have been missed.", "The remaining notes are on the crystal's structure and ground state.", "With spin–orbit coupling a gap in r²SCAN is usually too narrow, so it needn't be nearer the real one than the gap without."], "caution": "Some of these results are doubtful; see the notes after them.", "structure": {"cell": {"a": 6.352}, "sites": [["Sc", "4a", 0, 0, 0], ["Pt", "4c", 0.25, 0.25, 0.25], ["Sb", "4b", 0.5, 0.5, 0.5]], "relaxed_in": "r²SCAN", "starting_structure": "a calculated one from the Materials Project", "slab": {"atoms": 66, "thickness_A": 21.1, "surface_cell": {"a": 7.78, "b": 8.98, "gamma": 73.2}}}, "values": {"mean_surface_energy_J_per_m2": 1.53, "ionisation_energy_eV": [3.73, 3.55], "electron_affinity_eV": [2.98, 2.8], "ionisation_energy_hse06_eV": [3.69, 3.55], "electron_affinity_hse06_eV": [2.74, 2.61], "empty_surface_states_below_conduction_bottom_eV": 0.64, "mean_tensile_surface_stress_averaged_over_directions_N_per_m": 0.4, "outer_atoms_move_out_from_slab_middle_A": [{"Sc": -0.24}, {"Sc": -0.52}]}, "ground_state": {"method": "r²SCAN", "program": "dft", "energy_above_hull_meV_per_atom": 0, "magnetic_order": "none"}, "notes_on_the_results": {"notes": ["The slab has a gap of at most 0.2 eV, because its faces have states of their own or charge passes between them. Moments or a larger reconstruction could widen the gap and lower the energy.", "The values leave out spin–orbit coupling, which takes the crystal's gap from 0.75 to 0.59 eV, and can move both band edges.", "Another cut of this face, which the learned potential puts about as low or lower, wasn't calculated to the end or failed a check.", "The remaining notes are on the crystal's structure and ground state.", "Without spin–orbit coupling, a narrow gap in r²SCAN of a compound of Sb, Te, Hg or Tl can be too wide as well as too narrow."]}, "run_times": {"this_property": ["The learned potential PET-OMat, first guess at the structure, which DFT may not use (3 atoms): 12 s on 4 vCPUs (AMD EPYC).", "The learned potential PET-OMat, screening and relaxations of candidate slabs, 4 runs (at most 128 atoms): from 20 s (1 face) to 60 s (8 faces) on 16 vCPUs, summing to 2.4 min.", "r²SCAN relaxation in a fixed cell, 11 runs (cell with vacuum): from 16 s (15 atoms, 25 k-points, 5 steps) to 2.4 min (66 atoms, 9 k-points, 6 steps) on 16 vCPUs (AMD EPYC), summing to 10 min.", "r²SCAN single point, 16 runs: from 26 s (15 atoms, 169 k-points, cell with vacuum) to 5.0 min (66 atoms, 49 k-points, cell with vacuum) on 16 vCPUs (AMD EPYC), summing to 21 min.", "r²SCAN single point, 14 runs: from 11 s (3 atoms, 490 k-points) to 84 s (3 atoms, 3,393 k-points) on 4 vCPUs (AMD EPYC), summing to 9.6 min.", "r²SCAN single point with band energies, 3 runs (cell with vacuum): from 93 s (42 atoms, 81 k-points, bands at 16 k-points) to 4.5 min (66 atoms, 16 k-points, bands at 20 k-points) on 16 vCPUs (AMD EPYC), summing to 7.8 min.", "r²SCAN single point with band energies, 2 runs (3 atoms, bands at 1 k-point): 5 s (7×7×7 k-mesh) and 6 s (6×6×6 k-mesh) on 4 vCPUs (AMD EPYC).", "HSE06 single point (3 atoms, 6×6×6 k-mesh): 8 s on 16 vCPUs (Intel Xeon).", "HSE06 single point, 4 runs (cell with vacuum): from 6.0 min (15 atoms, 25 k-points) to 93 min (48 atoms, 6 k-points) on 16 vCPUs (AMD EPYC), summing to 2.6 h.", "Together these used 54 vCPU-hours.", "These runs were for 6 cuts of its faces together."]}}